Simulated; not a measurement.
{"formula": "AgAlSe2", "space_group": "I-42d", "property": "relaxed structure and ground state", "method": {"name": "r²SCAN+rVV10", "program": "dft", "in_general": "The crystal is relaxed with density functional theory in a plane-wave PAW code, using r²SCAN+rVV10, with spin. That is r²SCAN, a meta-GGA functional, with the nonlocal rVV10 term for dispersion forces. DFT starts from a learned potential's guess (PET-MAD or PET-OMat) where that lies near the starting structure, and from the starting structure too where the guess goes far. A few collinear magnetic orders are tried wherever a moment survives, and the relaxation keeps the starting symmetry unless such an order lowers it. All this is at 0 K, for perfectly ordered crystals, without zero-point energy, spin–orbit coupling or a Hubbard U."}, "structure": {"cell": {"a": 5.978, "c": 10.867}, "sites": [["Ag", "4a", 0, 0, 0], ["Al", "4b", 0, 0, 0.5], ["Se", "8d", 0.2862, 0.25, 0.125]], "relaxed_in": "r²SCAN+rVV10", "starting_structure": "a measured one from the Crystallography Open Database", "before_relaxation": {"space_group": "I-42d", "cell": {"a": 5.956, "c": 10.75}, "sites": [["Ag", "4a", 0, 0, 0], ["Al", "4b", 0, 0, 0.5], ["Se", "8d", 0.27, 0.25, 0.125]]}}, "values": {"volume_Å3_per_atom": 24.27, "density_g_per_cm3": 5.01, "formation_energy_eV_per_atom": -0.712, "cohesive_energy_eV_per_atom": 3.79, "band_gap_eV": 1.77, "least_direct_gap_eV": 1.77, "magnetic_order": "none"}, "measured": ["Measured at an unlisted temperature: a = 5.956 Å and c = 10.750 Å (Hahn et al., Zeitschrift für anorganische und allgemeine Chemie, 1953; COD 1509160). The relaxed volume is 1.8% larger. In the measured cell, the relaxed fractional coordinates put every atom within 0.10 Å of its measured place."], "notes_on_the_results": {"notes": ["Relaxed AgAlSe₂: space group I-42d, 8 atoms in the primitive cell, 24.27 Å³ per atom, 5.01 g/cm³", "Neighbours: Ag has 4 Se at 2.65 Å [AgSe₄ tetrahedron, angles 105 to 118°]. Al has 4 Se at 2.39 Å [AlSe₄ tetrahedron]. Se has 2 Al at 2.39 Å (115° apart) and 2 Ag at 2.65 Å.", "Formation energy: −0.712 eV per atom, from fcc Ag (space group Fm-3m), fcc Al (space group Fm-3m) and trigonal Se (space group P3_121).", "Magnetism: no moments survive from a start with parallel spins.", "Band gap (r²SCAN+rVV10): 1.77 eV, direct, at Γ."]}, "run_times": {"this_calculation": ["r²SCAN+rVV10 single point, 2 runs (8 atoms): 7 s (75 k-points, spin-polarised) and 18 s (200 k-points) on 4 vCPUs.", "r²SCAN+rVV10 relaxation (8 atoms, 75 k-points, 5 steps): 13 s on 4 vCPUs (Intel Xeon 6975P-C).", "r²SCAN+rVV10 single point with band energies, 2 runs (8 atoms, 75 k-points): 7 s (bands at 3 k-points) and 39 s (bands at 49 k-points) on 4 vCPUs.", "Together these used 5.6 vCPU-minutes."]}}